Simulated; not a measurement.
{"formula": "Sc4Fe7Ge6", "space_group": "Im-3m", "property": "Bader charges", "method": {"name": "r²SCAN, with Bader's analysis of the density", "program": "our DFT code", "known_error": "In our tests on over 100 crystals, our DFT code's and VASP's mean charges of an element differed by 0.01 e in the median, and by about 0.3 e at most, in perchlorates, where our DFT code's match a calculation with all the electrons."}, "notes": ["Sites are numbered by element in the order of the structure's list, and are given only where an element's atoms differ by 0.05 e or more.", "A Bader charge is not an oxidation state: in a salt it's usually smaller, and in an alloy it also counts how the atoms share the space.", "Our own script averages the atoms' charges, and gives any maximum of the density on a bond between two like atoms of a non-metal or metalloid to those atoms.", "Electrons between the atoms, as in an electride, count as an atom's unless the density has a maximum there.", "The remaining notes are on the crystal's structure and ground state.", "r²SCAN puts the magnetic metals Cr, Fe and Co too low in energy beside many of their compounds, so one that has been made can seem unstable, most of all where that element is among its competing phases.", "r²SCAN can give a metal moments that are too large, or that the real one lacks, and can choose the wrong order."], "values": {"mean_charges_e": {"Sc": 1.54, "Fe": -0.2, "Ge": -0.79}, "charges_of_unlike_sites_e": {"Fe1": 0.12, "Fe2": -0.25}, "mean_basin_volumes_Å3": {"Sc": 10.5, "Fe": 13.9, "Ge": 18.7}}, "structure": {"cell": {"a": 7.95}, "sites": [["Sc", "8c", 0.25, 0.25, 0.25], ["Fe", "2a", 0, 0, 0], ["Fe", "12d", 0.25, 0, 0.5], ["Ge", "12e", 0.3175, 0, 0]], "relaxed_in": "r²SCAN", "starting_structure": "a guess, made by putting other elements into another crystal's structure, and relaxing or resizing it with learned potentials"}, "ground_state": {"method": "r²SCAN", "program": "our DFT code", "energy_above_hull_meV_per_atom": 110, "magnetic_order": "ferrimagnetic"}, "run_times": {"this_property": ["Our DFT code, r²SCAN single point with Bader charges (17 atoms, 7×7×7 k-mesh, spin-polarised): 22 s on 16 vCPUs (AMD EPYC)."]}}